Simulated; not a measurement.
{"formula": "BaWO2F4", "space_group": "P2/c", "property": "relaxed structure and formation energy", "method": {"name": "r²SCAN", "program": "dft", "known_error": "On oxides and halides in our tests, it missed measured formation enthalpies by 0.07 eV per atom and volumes by 1% on average. Its competing phases and elements may have used any of our builds. Put on one zero, their energies agreed within 0.13 meV per atom in nine of ten, but about one magnetic run in fifty ended in another state."}, "notes": ["A learned potential took the relaxation's first steps, and DFT finished it. No distortion of lower symmetry was looked for, except any that an order of spins or orbitals brings, so the crystal may be unstable against one.", "The values with spin–orbit coupling rest on a further run, with no atom moved. All the others leave it out.", "The hull is built from a list of measured and predicted phases of these elements, in the same method. Most of those were relaxed by a learned potential and then loosely by DFT, which in a few left the potential's cell as it was.", "In our tests the cohesive energies of 22 transition metals missed by 0.4 eV per atom on average, and a compound carries its elements' errors in proportion.", "A label such as Ba1 counts that element's sites, in the structure's order.", "The formation energy is relative to bcc Ba, bcc W, O₂ molecules and F₂ molecules.", "Our list of phases has no other structure of this formula, so none was compared.", "In a wide-gap oxide of Ti, V, Nb, Ta, Mo or W, the gap in r²SCAN is typically 0 to 15% below the measured edge of absorption, by our tests."], "structure": {"cell": {"a": 14.068, "b": 5.036, "c": 19.414, "beta": 133.37}, "sites": [["Ba", "4g", 0.22, 0.0456, 0.112], ["Ba", "4g", 0.2782, 0.0385, 0.892], ["W", "4g", 0.039, 0.4651, 0.8898], ["W", "4g", 0.4641, 0.4444, 0.8516], ["O", "4g", 0.0756, 0.2947, 0.1474], ["O", "4g", 0.1286, 0.4026, 0.3665], ["O", "4g", 0.3846, 0.417, 0.2418], ["O", "4g", 0.4192, 0.3235, 0.0681], ["F", "4g", 0.0193, 0.2351, 0.5569], ["F", "4g", 0.0712, 0.2398, 0.718], ["F", "4g", 0.1567, 0.127, 0.9469], ["F", "4g", 0.1682, 0.4388, 0.5229], ["F", "4g", 0.3353, 0.4413, 0.3548], ["F", "4g", 0.332, 0.1273, 0.7827], ["F", "4g", 0.4265, 0.2049, 0.6433], ["F", "4g", 0.4871, 0.2099, 0.5413]], "relaxed_in": "r²SCAN", "before_relaxation": {"source": "a calculated one from the Open Quantum Materials Database", "space_group": "P2/c", "cell": {"a": 13.745, "b": 4.892, "c": 19.024, "beta": 133.18}, "sites": [["Ba", "4g", 0.2194, 0.0544, 0.1112], ["Ba", "4g", 0.2765, 0.0421, 0.8909], ["W", "4g", 0.0377, 0.4698, 0.8866], ["W", "4g", 0.4673, 0.4443, 0.851], ["O", "4g", 0.0819, 0.28, 0.1556], ["O", "4g", 0.1315, 0.406, 0.3618], ["O", "4g", 0.3877, 0.4222, 0.2373], ["O", "4g", 0.4115, 0.313, 0.068], ["F", "4g", 0.0233, 0.2505, 0.5563], ["F", "4g", 0.0732, 0.2272, 0.7211], ["F", "4g", 0.1519, 0.1111, 0.945], ["F", "4g", 0.1736, 0.428, 0.5226], ["F", "4g", 0.332, 0.4309, 0.3505], ["F", "4g", 0.3329, 0.1166, 0.7824], ["F", "4g", 0.422, 0.1871, 0.6429], ["F", "4g", 0.4845, 0.2185, 0.5377]]}}, "values": {"formation_energy_eV_per_atom": -3.257, "energy_above_hull_meV_per_atom": 0, "cohesive_energy_eV_per_atom": 5.66, "band_gap_eV": 4.64, "gap_is_direct": false, "least_direct_gap_eV": 4.66, "density_g_per_cm3": 5.7, "volume_Å3_per_atom": 15.62, "magnetic_order": "none", "formation_energy_with_spin_orbit_eV_per_atom": -3.249, "band_gap_with_spin_orbit_eV": 4.57, "least_direct_gap_with_spin_orbit_eV": 4.58, "dimensions_of_bonding": 3, "is_polar": false, "nearest_neighbours_Å": {"W–O": 1.73, "W–F": 1.9, "Ba–F": 2.6}, "neighbours": {"Ba1 and Ba2": "7 F at 2.60 to 2.97 Å and 2 O at 2.68 to 2.89 Å [more O from 3.34 Å]", "W1 and W2": "2 O at 1.73 to 1.74 Å and 4 F at 1.90 to 2.09 Å [WO₂F₄ octahedron, uneven bonds, angles 74 to 105°]", "O1, O2, O3 and O4": "1 W at 1.73 to 1.74 Å and 1 Ba at 2.68 to 2.89 Å", "F1, F3, F4, F5, F6 and F8": "1 W at 1.94 to 2.09 Å and 2 Ba at 2.60 to 2.97 Å", "F2 and F7": "1 W at 1.90 Å and 1 Ba at 2.72 to 2.82 Å"}, "shortest_distances_of_other_pairs_Å": {"Ba–W": 3.8}, "lowest_mixture_of_other_formulas": [{"formula": "Ba2WO3F4", "space_group": "Cc", "share_of_atoms": 0.625, "formation_energy_eV_per_atom": -3.457, "structure_is_from": "the Materials Project"}, {"formula": "WOF4", "space_group": "I4", "share_of_atoms": 0.375, "formation_energy_eV_per_atom": -2.798, "structure_is_from": "the Materials Project"}], "energy_above_that_mixture_meV_per_atom": -48}, "notes_on_the_results": {"notes": ["Through its 2 O and 7 F, each Ba shares a face with 1 W, an edge with 1 Ba, and corners with 4 Ba and 6 W. Through its 2 O and 4 F, each W shares a face with 1 Ba, and corners with 6 Ba.", "The relaxed crystal is itself among the listed phases, one from OQMD.", "No moments survive from a start with parallel spins.", "The band gap is indirect, from Γ to the zone-boundary point k = (0.5, 0, 0). The least direct gap lies at the zone-boundary point k = (0.5, 0, 0). Here k is in the reciprocal axes of the conventional cell."]}, "run_times": {"relaxation_and_ground_state": ["The learned potential PET-MAD, first guess at the structure, which DFT may not use (64 atoms): 24 s on 4 vCPUs (AMD EPYC).", "r²SCAN single point, 2 runs (64 atoms): 26 s (48 k-points) and 27 s (12 k-points, spin-polarised) on 16 vCPUs (AMD EPYC).", "r²SCAN single point (64 atoms, 6 k-points): 42 s on 4 vCPUs (Intel Xeon).", "r²SCAN relaxation (64 atoms, 12 k-points, 8 steps): 21 s on 16 vCPUs (AMD EPYC).", "r²SCAN single point with band energies, 2 runs (64 atoms, 12 k-points): 24 s (bands at 10 k-points) and 79 s (bands at 45 k-points) on 16 vCPUs.", "r²SCAN+SOC single point with band energies (64 atoms, 6 k-points, bands at 11 k-points): 2.0 min on 16 vCPUs (Intel Xeon).", "Together these used 84 vCPU-minutes."]}}